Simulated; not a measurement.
{"formula": "CsBa2Ta3O10", "space_group": "P4/mmm", "property": "point defect", "of": {"defect": "Ba on Cs's site"}, "method": {"name": "DD-RSH-CAM supercell at one k-point, with the atoms held where r²SCAN left them after a search in PBEsol, and corrected for its size", "program": "VASP 6.6.1, with our DFT code for the band gap and the permittivities, and pydefect 0.10.1 for the correction"}, "notes": ["Charges from +1 to −1 were calculated, in a supercell of 128 atoms whose images lie 11.2 Å apart. There, at one mean-value k-point, away from Γ, VASP relaxed ten defect structures with PBEsol, and then, with r²SCAN, the best at each charge that the defect held. A relaxation stops, often at its first step in the second functional, once it is predicted to gain under 4 meV more in the first or 8 meV in the second, and that gain is counted. One that runs out of steps may have up to 50 meV left. The size correction (after Kumagai and Oba) uses a static permittivity of 15 to 35 by axis.", "The remaining notes are on the crystal's structure and ground state.", "The gap in r²SCAN is typically 20 to 30% too narrow, by our tests."], "caution": "Some of these results are doubtful; see the notes after them.", "values": {"stable_charges": null, "transition_levels": null}, "structure": {"cell": {"a": 3.963, "c": 15.901}, "sites": [["Cs", "1a", 0, 0, 0], ["Ba", "2g", 0, 0, 0.3566], ["Ta", "1d", 0.5, 0.5, 0.5], ["Ta", "2h", 0.5, 0.5, 0.2109], ["O", "2e", 0, 0.5, 0.5], ["O", "2h", 0.5, 0.5, 0.1001], ["O", "2h", 0.5, 0.5, 0.376], ["O", "4i", 0, 0.5, 0.2357]], "relaxed_in": "r²SCAN", "starting_structure": "a calculated one, made by putting other elements into a structure from the Materials Project or the Crystallography Open Database and relaxing it with the learned potential PET-OMat"}, "ground_state": {"method": "r²SCAN", "program": "our DFT code", "energy_above_hull_meV_per_atom": 0, "magnetic_order": "none"}, "notes_on_the_results": {"notes": ["VASP then ran DD-RSH-CAM on two of the defect's structures and on the perfect cell, with the atoms held. Those are the states that were stable in r²SCAN or might become so, and the hybrid hasn't tested any other charge. The valence-band top is the perfect cell's highest level, moved by r²SCAN's step from its k-point to the true top, and the gap of 4.7 eV is DD-RSH-CAM's by our DFT code. These values leave out spin–orbit coupling, which hardly changes the ground state's gap. DD-RSH-CAM's share of exact exchange falls from 100% at short range to 25% at long range, which is the inverse of the crystal's electronic permittivity, and is half way between at 0.4 Å. Where a band edge is made of d levels whose shell isn't full, DD-RSH-CAM's gap can be far too wide: by 1 to 3 eV in the monoxides from MnO to NiO (Liu et al., 2020, J. Phys.: Condens. Matter 32, 015502). In our tests it is 0.7 eV too wide in TiO₂, whose shell is empty, and in LiCoO₂, whose cobalt has no moment, it is 6.5 eV where HSE06 gives 4.2.", "Its levels in DD-RSH-CAM aren't settled, since at a charge of 0 a carrier has a wide orbital, which in so small a cell gains up to 0.3 eV too much by exchange with itself.", "Counting from the valence-band top, the study from r²SCAN's energies, in HSE06's gap of 3.4 eV, has (+1/0) shallow, under 0.01 eV from the conduction-band bottom by a hydrogen-like model.", "These further numbers aren't settled. By DD-RSH-CAM's own states, at +1 and 0, (+1/0) lies 0.17 eV below the conduction-band bottom. The energy of so spread an electron depends on the cell. At its one k-point, the perfect crystal's lowest empty level lies 0.35 eV above the conduction-band bottom, and the electron gains up to 0.35 eV by exchange with itself."], "on_the_method": {"known_error": "This sort of defect wasn't checked systematically, but donors' levels deeper than 0.1 eV were 0.4 eV from measured ones on average, and anion vacancies' 0.2 eV."}}, "run_times": {"this_property": ["Our DFT code, r²SCAN DFPT permittivity and Born charges with their ground state (16 atoms, 64 k-points, further k-points of its own for the field's response): 22 s on 16 vCPUs (Intel Xeon).", "Our DFT code, RPA@r²SCAN dielectric matrix at one q-point with its ground state (16 atoms, 4 k-points, 1,042 empty bands, 150 eV screening cutoff): 42 s on 16 vCPUs (Intel Xeon).", "Our DFT code, DD-RSH-CAM single point (16 atoms, 36 k-points): 73 s on 16 vCPUs (Intel Xeon).", "Our DFT code, DD-RSH-CAM's screened stand-in single point with band energies (16 atoms, 36 k-points, bands at 3 k-points): 1.9 min on 16 vCPUs (Intel Xeon).", "Our DFT code, HSE06 single point with band energies (16 atoms, 36 k-points, bands at 3 k-points): 77 s on 16 vCPUs (Intel Xeon).", "Our DFT code, r²SCAN single point with band energies (16 atoms, 98 k-points, bands at 4 k-points): 19 s on 4 vCPUs (Intel Xeon).", "Our DFT code, r²SCAN DFPT Γ-point phonons, permittivity and Born charges with their ground state (16 atoms, 64 k-points, further k-points of its own for the field's response): 50 s on 16 vCPUs (Intel Xeon).", "pydefect, finite-size charge corrections, 12 runs: 2 to 4 s each on 4 vCPUs, summing to 33 s.", "Its runs, timed or not, include those on the perfect crystal, and the semilocal search for the defect's structures."]}}